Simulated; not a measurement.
{"material": "amorphous SiO₂/largely crystalline HfO₂ with an oxide layer of 50% Al and 50% Zr", "family": "dipole layers between amorphous silica and largely crystalline hafnia", "design": {"dopant": "Al", "codopant": "Zr", "share": 50}, "added_cations_1e14_per_cm2": {"Al": 3.63, "Zr": 3.63}, "method": "Learned potentials made this structure. NEP89 quenched the two films, and PET-MAD relaxed them, and then, with every mass set to 25 u, melted the middle of the stack at 5000 K, held it at 3200 K for 4.5 ps, cooled it to 1400 K in 9 ps and then to 100 K, and relaxed it. r²SCAN at 500 eV (PAW, Γ point, dipole correction) then relaxed it for up to 12 steps, towards 0.12 eV/Å. Atoms tagged 0 stayed where the potentials put them, and those tagged 2 moved as one body. The undoped stacks' and crystalline oxides' values were calculated beforehand in the DFT code, with the same PAW files. A threshold shift is the vacuum step of a blank, which is the same stack with a layer of HfO₂, less this stack's.", "check_against_measurements": "This method missed its check: for six elements, differences between mean shifts were 0.32 V off, where 0.25 was allowed and predicting no change gives 0.44. That supports a large change's direction, and not its size. The other quantities are unchecked. Measured with Al alone, in other stacks: +40 mV for each 10¹⁴/cm² (Suarez-Segovia et al., IEEE Electron Device Letters), and +0.12 V for 0.56 nm of its oxide (Zheng et al., IEEE Transactions on Electron Devices, 2022). No measured shift was compared for Zr.", "limits": "There is no silicon channel, gate metal or fixed charge, and the layer was put at the interface by hand. The potentials have no explicit long-range electrostatics. PET-MAD's energies favour large dipoles more than r²SCAN's do, so it probably exaggerates differences between layers. The slab's free faces can set its gap. The melt's height is fixed by an assumed volume for each oxide, which the added thickness mostly repeats.", "note": "This is one small glass. Its step scatters from glass to glass by 0.6 to 1.2 V, depending on the layer, so only the mean of many is a prediction. A state's shares are as the DFT code divides it among the atoms, and another division would give other shares.", "zero_of_the_shifts": "The blank only adds HfO₂ to HfO₂, which should shift nothing, yet its vacuum step lies 0.26 ± 0.05 V from that of the stack with no layer, for an unknown cause. So the zero of these shifts is unsure by about that much, and those from the blank were mostly more negative than the measured ones.", "threshold_shift_of_all_cells_V": {"mean": 0.092, "standard_error": 0.076, "cells": 128, "mean_from_the_stack_with_no_layer": 0.357}, "r2SCAN": {"vacuum_step_hafnia_less_silica_eV": -1.971, "slab_gap_eV": 4.104, "highest_filled_state_shares": {"O": 0.95, "Si": 0.01, "Hf": 0.02, "Al": 0.01, "Zr": 0.01}, "lowest_empty_state_shares": {"O": 0.31, "Si": 0.01, "Hf": 0.07, "Al": 0.0, "Zr": 0.61}, "threshold_shift_V": 0.076, "largest_force_left_eV_per_angstrom": 0.084, "dopants": {"Al": {"effective_coordination_number": 4.48, "oxygen_bond_angstrom": 1.813, "share_of_its_oxygens_on_Si": 0.64, "share_of_its_oxygens_on_Hf": 0.36}, "Zr": {"effective_coordination_number": 4.99, "oxygen_bond_angstrom": 2.063, "share_of_its_oxygens_on_Si": 0.28, "share_of_its_oxygens_on_Hf": 0.61}}, "Si_O_Si_bridges": 41, "oxygens_on_one_Si": 14, "O_O_bonds": 0}, "structure_from_the_learned_potentials": {"cell_angstrom": [10.5, 10.5, 29.0], "elements": "O O O O Si Si O Si Si Si Si O O Si O O O O Si O O O Si O O O Si Si O Si Si Si Si O O O O Si O O O Si O Si O O O O Si O O O O O O Si Si O Si O O O O O Si O O O O Si O O Hf O O O O O O O O O O O O O O Hf O Hf O Hf O O Hf O O O O O Hf Hf O Hf O O O O O Hf O Hf Hf Hf O Hf O Hf O Hf O O O O O O Hf Hf Hf O Hf O O O Hf Hf Hf O O O O Hf Hf O O O Al Al O O O O Al O O O O Zr O Al O O Zr Zr O Zr", "tags": "1110011010111111010010010010010001010111011110111000001101001110101001011121111211222112221122121211212122222221122212121212111222121121211211121111111111111111111111", "positions_angstrom": [[0.984, 3.062, 10.508], [9.002, 8.108, 14.315], [1.773, 4.102, 13.73], [1.158, 9.436, 7.35], [10.282, 9.322, 8.156], [7.029, 5.814, 12.383], [6.729, 9.698, 15.823], [3.871, 9.848, 6.664], [8.911, 2.104, 14.294], [7.702, 5.45, 6.616], [3.48, 0.364, 9.444], [4.41, 7.414, 10.916], [1.5, 5.442, 11.314], [9.692, 7.288, 13.149], [4.677, 6.293, 15.712], [9.067, 2.691, 12.786], [6.388, 6.367, 6.417], [0.539, 0.54, 11.65], [8.786, 3.986, 9.009], [4.925, 8.612, 6.494], [10.181, 4.786, 9.309], [4.45, 1.598, 8.986], [5.206, 7.167, 7.177], [8.65, 10.15, 11.391], [5.641, 7.363, 8.742], [8.546, 9.056, 5.576], [4.724, 8.921, 11.437], [4.771, 2.083, 7.473], [7.656, 3.997, 5.881], [1.156, 4.582, 9.957], [1.164, 9.407, 5.738], [3.706, 4.853, 8.073], [9.131, 0.048, 5.979], [4.71, 5.038, 9.37], [3.899, 6.18, 7.137], [8.164, 3.387, 10.354], [9.299, 10.493, 7.609], [7.753, 2.958, 11.846], [6.189, 9.514, 11.05], [4.595, 8.843, 13.063], [9.624, 7.906, 7.696], [10.187, 9.71, 11.262], [0.384, 6.23, 13.65], [7.18, 10.455, 11.911], [3.745, 10.039, 10.807], [0.422, 7.996, 5.33], [2.014, 0.984, 9.583], [6.641, 6.066, 10.828], [5.332, 6.418, 9.994], [3.931, 3.467, 7.241], [6.352, 2.299, 7.34], [4.395, 0.877, 6.429], [0.125, 0.099, 5.273], [2.744, 9.601, 5.48], [10.43, 8.362, 12.137], [1.543, 1.631, 10.984], [9.46, 7.758, 6.06], [8.575, 6.319, 12.468], [7.792, 2.586, 6.687], [8.871, 6.288, 5.84], [6.948, 4.176, 12.543], [6.89, 1.565, 11.797], [6.02, 6.525, 13.389], [8.246, 1.367, 5.697], [4.6, 7.636, 16.659], [8.867, 2.793, 7.898], [2.778, 1.931, 11.984], [2.251, 5.004, 8.771], [7.91, 5.144, 8.221], [1.739, 5.582, 12.925], [3.472, 9.816, 8.252], [0.003, 9.336, 9.73], [1.97, 2.497, 18.436], [1.603, 9.518, 16.315], [1.426, 9.559, 23.724], [8.367, 7.698, 18.14], [3.425, 7.73, 17.832], [0.422, 2.588, 19.773], [8.13, 4.356, 18.097], [6.668, 6.06, 23.727], [5.707, 9.463, 19.845], [3.145, 4.224, 18.221], [1.74, 7.808, 21.908], [9.484, 9.563, 23.675], [9.48, 6.068, 23.682], [8.478, 1.088, 17.977], [0.531, 4.27, 17.81], [5.521, 0.811, 23.296], [4.271, 4.318, 21.714], [8.113, 6.064, 22.205], [5.746, 6.185, 20.007], [4.601, 7.895, 19.682], [4.271, 0.811, 21.709], [6.996, 4.313, 21.912], [7.121, 6.121, 18.505], [6.995, 0.812, 21.911], [3.116, 6.104, 19.988], [4.227, 6.071, 23.672], [8.387, 6.022, 20.094], [0.651, 0.936, 17.851], [5.525, 4.312, 23.299], [4.664, 0.722, 19.589], [6.995, 7.812, 21.914], [4.541, 4.422, 19.677], [1.744, 0.811, 21.907], [9.523, 0.812, 21.721], [9.482, 2.562, 23.676], [6.67, 9.562, 23.727], [1.741, 4.314, 21.902], [2.859, 9.56, 22.191], [4.228, 9.563, 23.664], [9.714, 0.857, 19.583], [1.794, 6.012, 18.356], [0.278, 0.81, 23.302], [9.522, 4.314, 21.722], [5.52, 7.812, 23.3], [2.375, 2.95, 16.18], [0.279, 4.311, 23.303], [8.444, 9.63, 19.885], [0.276, 7.809, 23.306], [0.815, 7.74, 18.19], [1.425, 6.057, 23.726], [0.418, 9.664, 19.716], [1.425, 2.564, 23.718], [5.465, 5.028, 17.872], [3.156, 2.588, 20.099], [7.021, 2.495, 18.175], [2.861, 6.062, 22.194], [8.111, 9.562, 22.203], [4.228, 2.563, 23.663], [9.658, 4.255, 19.561], [6.669, 2.562, 23.723], [6.064, 0.653, 18.104], [3.187, 0.819, 18.21], [8.113, 2.562, 22.202], [9.795, 7.85, 19.593], [2.86, 2.564, 22.189], [5.649, 2.686, 19.627], [8.355, 2.572, 20.049], [9.523, 7.809, 21.721], [3.166, 9.44, 20.005], [4.151, 4.414, 16.36], [7.51, 9.667, 17.75], [4.27, 7.81, 21.711], [9.966, 2.752, 15.362], [0.337, 5.926, 19.783], [5.432, 9.836, 14.491], [8.251, 9.581, 14.84], [9.273, 0.508, 14.327], [3.042, 6.399, 13.326], [1.551, 1.018, 14.442], [5.878, 7.797, 17.69], [4.477, 7.156, 13.937], [2.193, 5.632, 16.316], [7.413, 2.3, 14.799], [4.422, 8.614, 15.396], [9.147, 9.677, 16.481], [0.932, 4.215, 15.663], [4.499, 3.57, 14.534], [5.726, 2.354, 15.013], [5.604, 2.866, 16.693], [4.742, 0.982, 14.458], [2.965, 2.158, 13.913], [0.298, 0.355, 15.873], [6.983, 9.989, 13.462], [1.876, 9.578, 18.262]]}, "structure_after_r2SCAN": {"cell_angstrom": [10.5, 10.5, 29.0], "elements": "O O O O Si Si O Si Si Si Si O O Si O O O O Si O O O Si O O O Si Si O Si Si Si Si O O O O Si O O O Si O Si O O O O Si O O O O O O Si Si O Si O O O O O Si O O O O Si O O Hf O O O O O O O O O O O O O O Hf O Hf O Hf O O Hf O O O O O Hf Hf O Hf O O O O O Hf O Hf Hf Hf O Hf O Hf O Hf O O O O O O Hf Hf Hf O Hf O O O Hf Hf Hf O O O O Hf Hf O O O Al Al O O O O Al O O O O Zr O Al O O Zr Zr O Zr", "tags": "1110011010111111010010010010010001010111011110111000001101001110101001011121111211222112221122121211212122222221122212121212111222121121211211121111111111111111111111", "positions_angstrom": [[0.978, 3.097, 10.527], [8.984, 8.154, 14.356], [1.759, 4.172, 13.713], [1.158, 9.436, 7.35], [10.282, 9.322, 8.156], [6.99, 5.854, 12.4], [6.704, 9.788, 15.796], [3.871, 9.848, 6.664], [8.892, 2.169, 14.279], [7.702, 5.45, 6.616], [3.457, 0.381, 9.428], [4.388, 7.447, 10.903], [1.476, 5.491, 11.298], [9.654, 7.341, 13.168], [4.618, 6.363, 15.706], [9.043, 2.76, 12.776], [6.388, 6.367, 6.417], [0.52, 0.572, 11.634], [8.786, 3.986, 9.009], [4.925, 8.612, 6.494], [10.175, 4.79, 9.303], [4.45, 1.598, 8.986], [5.206, 7.167, 7.177], [8.619, 10.216, 11.318], [5.641, 7.363, 8.742], [8.546, 9.056, 5.576], [4.691, 8.961, 11.411], [4.771, 2.083, 7.473], [7.656, 3.997, 5.881], [1.151, 4.605, 9.95], [1.164, 9.407, 5.738], [3.706, 4.853, 8.073], [9.131, 0.048, 5.979], [4.698, 5.052, 9.383], [3.899, 6.18, 7.137], [8.14, 3.417, 10.352], [9.299, 10.493, 7.609], [7.722, 3.005, 11.842], [6.147, 9.575, 11.019], [4.583, 8.898, 13.039], [9.624, 7.906, 7.696], [10.155, 9.753, 11.241], [0.358, 6.286, 13.642], [7.157, 10.503, 11.874], [3.685, 10.059, 10.801], [0.422, 7.996, 5.33], [1.998, 1.022, 9.562], [6.62, 6.115, 10.847], [5.314, 6.438, 9.996], [3.931, 3.467, 7.241], [6.352, 2.299, 7.34], [4.395, 0.877, 6.429], [0.125, 0.099, 5.273], [2.744, 9.601, 5.48], [10.355, 8.418, 12.146], [1.532, 1.658, 10.971], [9.46, 7.758, 6.06], [8.534, 6.355, 12.522], [7.792, 2.586, 6.687], [8.871, 6.288, 5.84], [6.907, 4.216, 12.545], [6.862, 1.612, 11.796], [5.982, 6.567, 13.407], [8.246, 1.367, 5.697], [4.558, 7.714, 16.635], [8.867, 2.793, 7.898], [2.772, 1.954, 11.972], [2.251, 5.004, 8.771], [7.91, 5.144, 8.221], [1.712, 5.644, 12.906], [3.472, 9.816, 8.252], [0.011, 9.342, 9.73], [1.927, 2.604, 18.411], [1.576, 9.609, 16.307], [1.386, 9.676, 23.701], [8.324, 7.812, 18.132], [3.386, 7.83, 17.802], [0.382, 2.699, 19.754], [8.091, 4.465, 18.078], [6.629, 6.178, 23.704], [5.663, 9.564, 19.83], [3.1, 4.331, 18.201], [1.701, 7.926, 21.885], [9.444, 9.681, 23.652], [9.44, 6.185, 23.659], [8.452, 1.209, 17.949], [0.484, 4.369, 17.79], [5.481, 0.928, 23.273], [4.231, 4.435, 21.691], [8.073, 6.182, 22.182], [5.71, 6.291, 19.987], [4.563, 7.998, 19.66], [4.231, 0.928, 21.686], [6.957, 4.43, 21.888], [7.083, 6.225, 18.48], [6.956, 0.93, 21.888], [3.075, 6.216, 19.961], [4.187, 6.188, 23.65], [8.346, 6.136, 20.069], [0.622, 1.029, 17.837], [5.485, 4.43, 23.276], [4.625, 0.829, 19.57], [6.955, 7.93, 21.891], [4.498, 4.53, 19.655], [1.704, 0.928, 21.884], [9.483, 0.93, 21.698], [9.443, 2.68, 23.653], [6.63, 9.68, 23.704], [1.702, 4.432, 21.879], [2.819, 9.678, 22.168], [4.188, 9.681, 23.641], [9.676, 0.969, 19.56], [1.752, 6.116, 18.328], [0.238, 0.928, 23.279], [9.482, 4.432, 21.699], [5.481, 7.929, 23.277], [2.342, 3.057, 16.161], [0.239, 4.429, 23.28], [8.402, 9.753, 19.861], [0.236, 7.927, 23.283], [0.778, 7.853, 18.192], [1.385, 6.175, 23.702], [0.378, 9.776, 19.709], [1.386, 2.682, 23.696], [5.431, 5.107, 17.859], [3.107, 2.703, 20.074], [6.988, 2.6, 18.168], [2.822, 6.18, 22.171], [8.071, 9.68, 22.18], [4.188, 2.68, 23.64], [9.622, 4.366, 19.531], [6.63, 2.679, 23.7], [6.039, 0.752, 18.102], [3.158, 0.933, 18.187], [8.073, 2.679, 22.179], [9.757, 7.962, 19.574], [2.82, 2.681, 22.166], [5.602, 2.79, 19.608], [8.313, 2.682, 20.027], [9.484, 7.927, 21.698], [3.126, 9.55, 19.981], [4.125, 4.483, 16.343], [7.484, 9.779, 17.723], [4.23, 7.928, 21.688], [9.95, 2.818, 15.345], [0.299, 6.03, 19.76], [5.422, 9.898, 14.452], [8.234, 9.653, 14.828], [9.259, 0.573, 14.293], [3.001, 6.484, 13.302], [1.534, 1.1, 14.428], [5.837, 7.876, 17.657], [4.439, 7.227, 13.921], [2.129, 5.736, 16.294], [7.393, 2.354, 14.79], [4.41, 8.684, 15.365], [9.122, 9.787, 16.47], [0.89, 4.318, 15.639], [4.48, 3.634, 14.525], [5.706, 2.42, 15.0], [5.582, 2.95, 16.672], [4.728, 1.047, 14.436], [2.949, 2.229, 13.89], [0.279, 0.446, 15.852], [6.981, 10.021, 13.426], [1.836, 9.689, 18.254]]}, "run_times": ["melt and quench of 2 cells with the learned potential PET-MAD, 64 runs (166 atoms): 2,160 to 4,729 s each on 4 vCPUs (Intel Xeon).", "r²SCAN relaxation, 128 runs (166 atoms): 83 to 837 s each on 16 vCPUs (AMD EPYC, Intel Xeon).", "HSE06 single point, 4 runs (166 atoms): 379 to 714 s each on 16 vCPUs (AMD EPYC, Intel Xeon)."]}